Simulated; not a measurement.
{"formula": "Ca3LaNi2", "space_group": "C2/m", "property": "magnetic ground state among collinear orders", "method": {"name": "r²SCAN+rVV10", "program": "dft", "known_error": "On metals of V to Ni other than oxides and halides in our tests, it told rightly whether a magnet has a net moment or is an antiferromagnet in 82 of 96, made strong magnets' net moments 14% too large on average, and gave moments to 13 of 22 that have no magnetic order. Its competing phases and elements may have used any of our builds. Put on one zero, their energies agreed within 0.13 meV per atom in nine of ten, but about one magnetic run in fifty ended in another state."}, "notes": ["The moments are spins alone, and a site's is that within a sphere whose radius is about 0.4 of its atom's shortest bond.", "A label such as Ni2 counts that element's sites, in the structure's order.", "The polarisation is averaged over about 0.1 eV.", "Moments that are too large can reverse the polarisation's sign, as they do in iron.", "In our tests, without rVV10, r²SCAN made most magnetic metals' net moments too large, a few by over half. A weak moment can be several times too large, and even a large one may not be real."], "caution": "Some of these results are doubtful; see the notes after them.", "values": {"magnetic_order": "ferrimagnetic", "kind_of_order_is_decided_in_this_method": false, "net_moment_μB_per_formula_unit": 0.01, "magnetisation_T": 0.001, "site_moments_μB": {"Ni2": 0.1}, "spin_polarisation_at_fermi_level_percent": 5, "list_of_orders": [{"order": "weak moments", "energy_meV_per_magnetic_atom": 0}, {"order": "no moments", "energy_meV_per_magnetic_atom": 7.4}]}, "structure": {"cell": {"a": 17.237, "b": 3.969, "c": 11.872, "beta": 122.38}, "sites": [["Ca", "4i", 0.0877, 0, 0.4418], ["Ca", "4i", 0.0876, 0, 0.9436], ["Ca", "4i", 0.3441, 0, 0.7473], ["La", "4i", 0.3289, 0, 0.2407], ["Ni", "4i", 0.2605, 0, 0.9472], ["Ni", "4i", 0.2632, 0, 0.4584]], "relaxed_in": "r²SCAN+rVV10", "starting_structure": "a calculated one from the Alexandria database"}, "ground_state": {"method": "r²SCAN+rVV10", "program": "dft", "energy_above_hull_meV_per_atom": 47}, "notes_on_the_results": {"notes": ["By their coarse meshes of k-points, the list's energies can be several meV off.", "The magnetic order is undecided, since a rougher run with opposed spins, which are slight within the atomic spheres, ended near or below parallel spins and wasn't followed up. The values are for the lowest of the other states. The sites' moments are largely cancelled by an opposed spin that is spread over the other atoms and between them. DFT often gives a metal weak moments that the real one lacks, so this one's may not be real.", "No state is clearly lower than this one, of those found from eight collinear starts. The list's distances and energies, per magnetic atom, are from rougher runs with fewer k-points, on the structure relaxed from parallel spins. With the full k-points, and relaxed only where that promised a gain, the best other state whose large spins aren't parallel, which has no moments, lies 8.1 meV per magnetic atom higher. One rougher run, whose opposed spins are slight within the atomic spheres, ended 3.6 meV per magnetic atom above parallel spins, and isn't counted among the other states. So parallel spins may lead by less or not at all. The atoms that count as magnetic here are half of the Ni."]}}